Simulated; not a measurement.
{"formula": "HfGeO4", "space_group": "I4_1/a", "property": "core-level shift in X-ray photoemission", "of": {"line": "O 1s", "reference": "IrO₂, in space group 136"}, "method": {"name": "r²SCAN without spin–orbit coupling, with a core electron taken out of one atom in a supercell of 96 atoms, and the valence electrons relaxed (ΔSCF). Our own script subtracts the reference crystal's result", "program": "VASP 6.6.1, with our DFT code and pydefect 0.10.1 for a charged supercell's images", "known_error": "In our tests on 16 lines of oxides with a gap, 11 shifts were 0.4 to 1.5 eV above the measured ones, by 1.1 on average, and the others, which were Ti's and those of the narrow-gap Bi₂O₂Se, were up to 0.8 below them."}, "notes": ["The hole leaves the supercell charged. The screening part includes a correction of +0.47 eV for its periodic images, with the electrons' permittivity of 4.2 to 4.4 that our DFT code gives in r²SCAN.", "Counted from the valence band's top, as the known error's measurements of such crystals are too, a shift tells as much of that top as of the atom's charge. Counted from the Fermi level, as most spectra are, the line would lie higher by up to that top's real distance from the conduction band. The top is r²SCAN's, whose error differs between kinds of state, so a small shift between two crystals with unlike tops may be the functional's.", "A positive shift is a higher binding energy than the reference's. The initial-state part is from the level's depth in the ground state, and the screening part is positive where the hole is screened less well than in the reference. Satellites, vibrations and surfaces are left out.", "The level's depth is from the crystal's own cell, and the screening part from two runs of the supercell with the same settings, with the hole and without. There the hole's atom is a species of its own, and the others may have softer PAW files.", "The reference was calculated at its measured structure.", "The remaining notes are on the crystal's structure and ground state.", "The gap in r²SCAN is typically 20 to 30% too narrow, by our tests."], "structure": {"origin_choice": 2, "cell": {"a": 4.854, "c": 10.52}, "sites": [["Hf", "4a", 0, 0.25, 0.125], ["Ge", "4b", 0, 0.25, 0.625], ["O", "16f", 0.1725, 0.0183, 0.2933]], "relaxed_in": "r²SCAN", "starting_structure": "a measured one from the Crystallography Open Database"}, "values": {"binding_energy_from_the_valence_band_top_eV": 528.47, "binding_energy_shift_eV": -1.53, "initial_state_part_eV": -3.38, "screening_part_eV": 1.85, "counted_from": "the valence band's top", "reference_counted_from": "the Fermi level"}, "ground_state": {"method": "r²SCAN", "program": "our DFT code", "energy_above_hull_meV_per_atom": 0, "magnetic_order": "none"}, "notes_on_the_results": {"notes": ["The remaining notes are on the crystal's structure and ground state.", "An estimate puts this formula's other structure higher. It rests on a stored DFT result in VASP's r²SCAN+D4, shifted by a fit to the scale of our DFT code's r²SCAN. Only the shift depends on a structure that a learned potential relaxed."]}, "run_times": {"this_property": ["Our DFT code, r²SCAN DFPT permittivity and Born charges with their ground state (12 atoms, 75 k-points, 75-point k-mesh for the density and further k-points of its own for the field's response): 6 s on 16 vCPUs (AMD EPYC).", "pydefect, image-charge correction: 2 s on 4 vCPUs (Intel Xeon).", "Its runs, timed or not, include those on its reference."]}}